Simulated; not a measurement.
{"formula": "Y6ScMg5", "space_group": "Immm", "property": "Bader charges", "method": {"name": "r²SCAN, with Bader's analysis of the density", "program": "our DFT code", "known_error": "In our tests on over 100 crystals, our DFT code's and VASP's mean charges of an element differed by 0.01 e in the median, and by about 0.3 e at most, in perchlorates, where our DFT code's match a calculation with all the electrons."}, "notes": ["Sites are numbered by element in the order of the structure's list, and are given only where an element's atoms differ by 0.05 e or more.", "A Bader charge is not an oxidation state: in a salt it's usually smaller, and in an alloy it also counts how the atoms share the space.", "Our own script averages the atoms' charges, and gives any maximum of the density on a bond between two like atoms of a non-metal or metalloid to those atoms.", "Electrons between the atoms, as in an electride, count as an atom's unless the density has a maximum there."], "caution": "The crystal's structure or ground state is in some doubt; see the notes after the results.", "structure": {"cell": {"a": 5.395, "b": 7.67, "c": 16.261}, "sites": [["Y", "4g", 0, 0.2523, 0], ["Y", "8l", 0, 0.2494, 0.3325], ["Sc", "2b", 0, 0.5, 0.5], ["Mg", "2c", 0.5, 0.5, 0], ["Mg", "4i", 0, 0, 0.1622], ["Mg", "4j", 0.5, 0, 0.3336]], "relaxed_in": "r²SCAN", "starting_structure": "a calculated one from the Alexandria database"}, "values": {"mean_charges_e": {"Y": 0.94, "Sc": -1.86, "Mg": -0.75}, "charges_of_unlike_sites_e": {"Y1": 0.89, "Y2": 0.96, "Mg1": -0.62, "Mg2": -0.55, "Mg3": -1.02}, "mean_basin_volumes_Å3": {"Y": 24.2, "Sc": 43.9, "Mg": 29.4}}, "ground_state": {"method": "r²SCAN", "program": "our DFT code", "energy_above_hull_meV_per_atom": 32, "magnetic_order": "ferromagnetic"}, "notes_on_the_results": {"notes": ["The remaining notes are on the crystal's structure and ground state.", "DFT often gives a metal weak moments that the real one lacks, so this one's may not be real."]}, "run_times": {"this_property": ["Our DFT code, r²SCAN single point with Bader charges, 2 runs (12 atoms, 243 k-points, spin-polarised): 51 to 93 s each on 16 vCPUs (AMD EPYC)."]}}